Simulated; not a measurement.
{"material": "A free film of polar orthorhombic (Pca2₁) HfO2 with (011) faces, 6 layers of cations thick, in a 1×2 cell, at its crystal's own lattice, with 1 × (O²⁻ added on the polarisation's positive face and O²⁻ taken off on its negative one) in the cell", "series": ["A free film of polar orthorhombic (Pca2₁) HfO2 with (011) faces, in a 1×2 cell, at its crystal's own lattice, with 1 × (O²⁻ added on the polarisation's positive face and O²⁻ taken off on its negative one) in the cell. What changes is the thickness.", "A free film of a compound in the phase polar orthorhombic (Pca2₁) with (011) faces, 6 layers of cations thick, in a 1×2 cell, at its crystal's own lattice, with 1 × (O²⁻ added on the polarisation's positive face and O²⁻ taken off on its negative one) in the cell. What changes is the compound."], "method": "Plane-wave PAW DFT in VASP 6.6.1, with static nuclei and a 600 eV cutoff, on a neutral periodic film of Hf24O48 with 14 Å of vacuum and a dipole correction. It was cut from the crystal's r²SCAN+rVV10 structure (indexed on a cell of 5.225, 5.015 and 5.038 Å at 90.0°, 90.0° and 90.0°), with a face of 5.225 × 14.217 Å at 90.0°. Energies are on a 2×1 k-mesh that is shifted off Γ. Levels are on a 2×1 one with Γ, which can miss a band's edge, and so are HSE06's energies, as differences from r²SCAN+rVV10's. One-shot HSE06 is HSE06's energy and levels on r²SCAN+rVV10's orbitals, without self-consistency. There is no vibrational energy, substrate or electrode. The learned potential PET-MAD, with an electrostatic term of ours, relaxed 738 arrangements of a face on 1 cut of the crystal, with the inside held, and then 47 whole films. It also relaxed 6 starts made from the forms that like films take at another thickness or strain, in a smaller cell or in a like compound. With steps from PET-MAD, r²SCAN+rVV10 relaxed 4 structures, and this is the lowest that keeps the phase. The others ended +0.08, +0.14 and +0.31 eV from it. No larger cell was searched, and no other phase unless this film or a like one fell into it. Its cations were cut only as they can be in the face's smallest cell. Every atom was free, with no symmetry. The other functionals' values are single points on that structure and on its crystal's. By our own marks, a film keeps its phase if at most a twentieth of its middle layers' bonds break, as few are new, and as vectors they lie within 0.35 Å of the crystal's on average. A bond that moves by over 1.2 Å counts as broken.", "known_errors": ["We have no measured energy for this sort of ending.", "The crystals' ionisation energies in HSE06, one-shot or self-consistent, against 9 from photoemission on oxides and GaN: 7% off on average (our mark is 10%), and 3 are too large in size; the changes between them are 71% off (mark 50%), and 24 of 27 go the right way. This missed our marks.", "A search with twice the effort, from another seed, found a lower form, by over 0.02 J/m², in 3 of 34 films with an ending or moved ions that keep their phase. The largest gain was 0.09 J/m², or 8% of their mean surface energy.", "The records give the forms so found, but a film with no such start may have missed as much.", "In PBEsol, Quantum ESPRESSO's energies for each area differ from VASP's by 1.1% on average, in 82 of our bare films.", "On average over the 348 of our bare HfO2 films that had both, one-shot HSE06 differs from self-consistent HSE06 by 0.3% in the energy for each area, +0.05 eV (+0.6%) in the ionisation energy and +0.13 eV (+2.5%) in the gap.", "Another code, our DFT code, with its own PAW files, puts the polar, antipolar and tetragonal crystals' r²SCAN+rVV10 energies over the monoclinic's within 2.1 meV per cation of VASP's, and within 3.5%."], "doubts": ["Some of these results are doubtful; see the notes after them."], "thickness_at_the_crystal's_density_nm": 1.07, "r²SCAN+rVV10_phase": "Of the 106 bonds that its middle has as cut, it has broken 1, and it has made 2 new. As vectors they lie 0.28 Å from the crystal's. The coordination there is 6.8. So it keeps its phase.", "energies": {"about": "The film's energy over that of its crystal, for the area of its two faces, so it's their mean.", "surface_energy_J_per_m2": {"r²SCAN+rVV10": 1.981, "r²SCAN": 1.728, "PBEsol": 1.606, "LDA": 1.849, "one-shot HSE06": 1.593, "HSE06": 1.587, "spread_as_percent_of_the_main_value": 20}, "the_compound's_usual_phase": "monoclinic (P2₁/c)", "the_film's_energy_over_that_phase's_crystal_meV_per_cation": {"r²SCAN+rVV10": 810.3, "r²SCAN": 729.3, "PBEsol": 680.3, "LDA": 763.1, "one-shot HSE06": 687.2, "HSE06": 685.7}, "its_own_crystal's_part_of_that_meV_per_cation": {"r²SCAN+rVV10": 44.8, "r²SCAN": 61.7, "PBEsol": 60.0, "LDA": 48.6, "one-shot HSE06": 71.9, "HSE06": 72.4}, "energy_of_the_change_from_the_bare_film_eV": {"for": "each pair of charges", "r²SCAN+rVV10": -2.285, "r²SCAN": -2.166, "PBEsol": -2.168, "LDA": -2.235, "one-shot HSE06": -1.942, "HSE06": -1.926, "methods_agree_on_the_sign": "yes"}}, "r²SCAN+rVV10_stress": {"about": "The film's stress beyond its crystal's, as the mean of its two faces. It's positive where a face would shrink, and x is along the cell's first axis.", "surface_stress_N_per_m": {"xx": -0.51, "yy": 6.51, "xy": -0.27}}, "r²SCAN+rVV10_polarisation": {"the_crystal's_bound_charge_by_formal_charges": "1.82 e on each face of the cell (39 μC/cm²), positive on the bottom", "opposite_charge_of_the_moved_ions_e": 2, "cations'_mean_shift_against_the_anions_along_x_y_and_the_normal_A": {"in_the_crystal": [0.0, 0.204, -0.203], "in_the_film's_middle": [0.009, 0.282, -0.232]}, "about_that_shift": "The film's is the crystal's, plus the mean change in each middle cation's offset from the centre of the 8 anions that are its nearest in the unstrained crystal.", "that_shift_in_the_middle_along_the_crystal's_as_percent_of_it": 127}, "levels_eV": {"the_top's_vacuum_over_the_bottom's": {"r²SCAN+rVV10": 0.66, "r²SCAN": 0.66, "PBEsol": 0.6, "LDA": 0.6, "HSE06": 0.69}, "about_the_edges": "Against the vacuum beside each face. The film's own edges are its last filled and first empty levels, wherever in the film they lie. The crystal's edges are those of the bulk, placed by the mean potential at the middle layers' cations, so they leave out surface states and confinement.", "the_film's_own_edges": {"r²SCAN+rVV10": {"top": {"ionisation_energy": 5.92, "electron_affinity": 2.82}, "bottom": {"ionisation_energy": 5.27, "electron_affinity": 2.16}, "gap": 3.1}, "one-shot HSE06": {"top": {"ionisation_energy": 6.67, "electron_affinity": 2.45}, "bottom": {"ionisation_energy": 6.02, "electron_affinity": 1.79}, "gap": 4.22}, "HSE06": {"top": {"ionisation_energy": 6.58, "electron_affinity": 2.57}, "bottom": {"ionisation_energy": 5.89, "electron_affinity": 1.87}, "gap": 4.01}}, "the_crystal's_edges": {"r²SCAN+rVV10": {"top": {"ionisation_energy": 6.96, "electron_affinity": 1.95}, "bottom": {"ionisation_energy": 6.3, "electron_affinity": 1.29}, "gap": 5.01}, "one-shot HSE06": {"top": {"ionisation_energy": 7.71, "electron_affinity": 1.44}, "bottom": {"ionisation_energy": 7.06, "electron_affinity": 0.78}, "gap": 6.27}, "HSE06": {"top": {"ionisation_energy": 7.67, "electron_affinity": 1.49}, "bottom": {"ionisation_energy": 6.97, "electron_affinity": 0.8}, "gap": 6.18}}, "change_in_the_crystal's_ionisation_energy_from_the_bare_film_as_the_faces'_mean": {"r²SCAN+rVV10": -0.04, "one-shot HSE06": -0.04, "HSE06": -0.07, "methods_agree_on_the_sign": "too close to tell"}}, "r²SCAN+rVV10_structure": {"about": "Coordinations are Hoppe's effective ones, with their weighted bond lengths. An anion's charge is Bader's, with its hydrogens'. A face's anions are those down to 1.2 Å under its outer layer of cations.", "space_group_within_0.05_A": "P1", "its_cut_leaves_two_like_faces": false, "the_crystal": {"coordination": 6.8, "bond_A": 2.131, "bader_charge_e": 2.66, "anions": ["8 O on 3 cations at 2.10 Å, -1.32 e", "8 O on 4 cations at 2.17 Å, -1.34 e"]}, "layers_of_cations_from_the_top": {"coordination": [5.0, 6.5, 6.7, 6.8, 6.6, 5.1], "bond_A": [2.059, 2.13, 2.144, 2.147, 2.136, 2.06], "bader_charge_e": [2.59, 2.65, 2.66, 2.66, 2.65, 2.58]}, "spacings_between_them_A": [1.59, 1.866, 1.723, 1.904, 1.473], "their_changes_from_the_crystal's_percent": [-10.5, 5.0, -3.1, 7.2, -17.1], "each_face's_anions_and_any_foreign_ones_inside": {"top": ["3 O on 2 cations at 2.01 Å, -1.27 e", "6 O on 3 cations at 2.11 Å, -1.31 e"], "bottom": ["2 O on 2 cations at 2.00 Å, -1.29 e", "6 O on 3 cations at 2.12 Å, -1.31 e"]}, "cell_A": [[5.225, 0.0, 0.0], [0.0, 14.217, 0.0], [0.0, 0.0, 24.4]], "fractional_positions": {"O": "0.5238 0.7371 0.7122; 0.4168 0.2434 0.7119; 0.2501 0.5052 0.6955; 0.2890 0.9978 0.6927; 0.8764 0.1829 0.6866; 0.7566 0.9750 0.6830; 0.7260 0.4888 0.6825; 0.1311 0.8484 0.6451; 0.1304 0.3621 0.6373; 0.2127 0.6384 0.6214; 0.6461 0.3290 0.6196; 0.2606 0.1290 0.6194; 0.7354 0.6273 0.6121; 0.6331 0.8226 0.6110; 0.7488 0.0989 0.6035; 0.3745 0.9775 0.5752; 0.3723 0.4917 0.5740; 0.2667 0.2565 0.5483; 0.8590 0.4665 0.5479; 0.9140 0.9242 0.5473; 0.2717 0.7582 0.5402; 0.7659 0.2341 0.5367; 0.7569 0.7314 0.5258; 0.1178 0.1022 0.5067; 0.1408 0.6117 0.4909; 0.6105 0.0284 0.4867; 0.2487 0.3895 0.4806; 0.6130 0.5688 0.4688; 0.7450 0.3620 0.4668; 0.2505 0.8818 0.4636; 0.7540 0.8572 0.4513; 0.4196 0.2149 0.4456; 0.9022 0.1502 0.4158; 0.8514 0.6859 0.4052; 0.3104 0.7386 0.3997; 0.2717 0.0174 0.3973; 0.2486 0.4972 0.3930; 0.1060 0.3141 0.3918; 0.7427 0.4783 0.3841; 0.7499 0.9911 0.3821; 0.6131 0.2774 0.3526; 0.6852 0.8112 0.3315; 0.1705 0.8813 0.3280; 0.2522 0.1453 0.3227; 0.2486 0.6206 0.3172; 0.7651 0.6140 0.3127; 0.7783 0.1224 0.3086; 0.0219 0.3800 0.2878", "Hf": "0.4466 0.3707 0.6835; 0.5423 0.1138 0.6801; 0.4860 0.8705 0.6797; 0.4969 0.6101 0.6779; 0.0404 0.9960 0.6247; 0.0115 0.5015 0.6240; 0.9714 0.2329 0.6143; 0.9709 0.7507 0.5977; 0.4722 0.1219 0.5426; 0.5332 0.3671 0.5418; 0.4708 0.6205 0.5395; 0.5463 0.8802 0.5307; 0.0453 0.2441 0.4729; 0.0380 0.7553 0.4683; 0.9589 0.4925 0.4664; 0.9713 0.9965 0.4647; 0.4657 0.3665 0.4082; 0.4790 0.8795 0.3880; 0.5426 0.1307 0.3833; 0.5231 0.6119 0.3806; 0.0054 0.7374 0.3358; 0.0389 0.0237 0.3318; 0.9743 0.2534 0.3257; 0.0101 0.5038 0.3255"}}, "notes_on_the_results": {"doubts": ["The bare film that its change counts from is only metastable, 0.52 J/m² over one that has left the phase, in r²SCAN+rVV10."]}, "run_times": ["a crystal's r²SCAN+rVV10 relaxation in VASP, with steps from PET-MAD, 6 runs (12 atoms): 264 to 519 s each on 8 vCPUs (AMD EPYC).", "a search of the faces with the learned potential PET-MAD, 5 runs (36 to 72 atoms): 221 to 1,053 s each on 16 vCPUs (AMD EPYC, Intel Xeon).", "a film's r²SCAN+rVV10 relaxation in VASP, with steps from PET-MAD, 10 runs (36 to 72 atoms): 341 to 2,187 s each on 16 vCPUs (AMD EPYC, Intel Xeon).", "relaxations with the learned potential PET-MAD, 3 runs (36 to 72 atoms): 47 to 71 s each on 8 vCPUs (AMD EPYC, Intel Xeon).", "a film's single points in VASP, in r²SCAN+rVV10, r²SCAN, PBEsol and the LDA, with Bader's charges by critic2, 2 runs (36 to 72 atoms): 369 to 1,627 s each on 16 vCPUs (AMD EPYC, Intel Xeon).", "a film's one-shot HSE06 single point in VASP, after one in r²SCAN+rVV10 (72 atoms): 617 s on 32 vCPUs (AMD EPYC).", "a film's HSE06 single point in VASP, after one in r²SCAN+rVV10, 2 runs (36 to 72 atoms): 1,989 to 3,312 s each on 32 vCPUs (AMD EPYC, Intel Xeon).", "a crystal's single points in VASP, in r²SCAN+rVV10, r²SCAN, PBEsol and the LDA, with Bader's charges by critic2, 2 runs (12 to 24 atoms): 176 to 388 s each on 16 vCPUs (AMD EPYC).", "a crystal's one-shot HSE06 single point in VASP, after one in r²SCAN+rVV10 (24 atoms): 172 s on 16 vCPUs (AMD EPYC).", "a crystal's HSE06 single point in VASP, after one in r²SCAN+rVV10, 4 runs (12 to 24 atoms): 583 to 2,159 s each on 32 vCPUs (AMD EPYC).", "a crystal's single points in VASP, in r²SCAN+rVV10, r²SCAN, PBEsol and the LDA, with Bader's charges by critic2, 2 runs (12 atoms): 138 to 257 s each on 8 vCPUs (AMD EPYC, Intel Xeon).", "a crystal's one-shot HSE06 single point in VASP, after one in r²SCAN+rVV10, 3 runs (12 atoms): 124 to 135 s each on 8 vCPUs (AMD EPYC, Intel Xeon).", "a crystal's r²SCAN+rVV10 relaxation in VASP, with steps from PET-MAD, 3 runs (12 to 24 atoms): 415 to 482 s each on 16 vCPUs (AMD EPYC).", "a film's one-shot HSE06 single point in VASP, after one in r²SCAN+rVV10 (36 atoms): 376 s on 16 vCPUs (AMD EPYC)."]}